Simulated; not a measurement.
{"material": "amorphous Y₀.₆Al₀.₄O₁.₅ on monolayer MoS₂", "family": "amorphous insulators on monolayer channels", "design": {"channel": "MoS2", "host": "Y", "guest": "Al", "share": 0.4, "nitrogen": 0}, "what": "one periodic stack of amorphous Y₀.₆Al₀.₄O₁.₅ and monolayer MoS₂, with two interfaces", "formula": "Al19Mo12Y29H8O76S24", "method": "A stack is periodic, with one perfect trigonal prismatic sheet of 12 formula units between the two faces of a film of the insulator. The film was melted and quenched alone by the learned potential PET-MAD, with every mass set to 25 u, and four hydrogens on each face, which extra anions balance (two H₂O in an oxide). Restraints kept it within 21 Å, the anions apart, and each hydrogen on an anion near its face. That potential, with D3's dispersion, laid the sheet on the film and set the stack's height. Then r²SCAN+rVV10 relaxed its atoms for up to about eight steps at Γ, and r²SCAN at one other k-point lined up the sheet and the film's middle by the potentials at their atoms. The insulator's edges are medians over 6 cells of the glass alone, which PET-MAD quenched and r²SCAN relaxed. They are from PBE0 with 1/ε∞ of exact exchange, in one snapshot of PET-MAD's zero-point and 300 K vibrations. The sheet is cut from the 2H crystal, as r²SCAN+rVV10 relaxes that. Its edges are the free sheet's in HSE06, each moved as spin–orbit coupling moves r²SCAN's. The code is our DFT code, but for the crystal, the spin–orbit shifts and the glass's ε∞, which are VASP's.", "check_against_measurements": {"summary": "This method failed its check, against 20 barriers for holes by photoemission on MoS₂ and WS₂ of one or more layers. A change of insulator was 1.31 eV off (root mean square), where 0.5 was allowed and predicting no change gives 1.28. The values were 1.0 eV off, and the worst, one each of TiO₂ and ZnO, 2.5 eV. Three changes of channel on silica were 0.95 eV off, against 0.57. Six conduction edges by internal photoemission were from 0.4 eV too low to 1.4 eV too high. These figures are from before hydrogen was tethered to the anions in the melt. The channel's gap, which the barrier for electrons subtracts, is unchecked, as are the density, the permittivity and the bonds.", "properties": {}}, "caveats": ["The barriers rest on the dipoles of the film's faces, which the potential and the assumed amount of hydrogen set, and the standard errors leave that out. The potential feels no long-range field, and nothing keeps a film unpolarised. So a stack's barriers are for the film's middle, between faces whose own can differ by 2 eV. An insulator that is grown on a sheet may meet it quite differently, and its screening of the sheet's gap isn't included.", "A stack has a gap if r²SCAN gives it over 0.3 eV at its one k-point. The others are averaged in, and the mean is unsound if they are the majority.", "By our own rule, a cell is partly crystallised if its cations' strongest Bragg peak is over half a perfect crystal's. Glassy ones have 0.15 to 0.4 of it, and some lie between.", "The hybrid's gaps of these glasses can miss those of real films by about 2 eV either way. Silica's is 9.9 eV against a measured 8.9 (Afanas'ev and Stesmans, 2000).", "The quick quench leaves defects in some films, such as molecules of water, or silicon with under four anions."], "this_stack": {"electron_barrier_ev": 3.478, "hole_barrier_ev": 0.638, "r2scan_gap_at_one_k_point_ev": 1.119}, "mean_of_all_stacks": {"electron_barrier_ev": 3.215, "hole_barrier_ev": 0.903, "percent_with_a_gap": 100.0}, "partly_crystallised": false, "strongest_bragg_peak_of_the_cations": 0.208, "closest_pair_across_without_hydrogen": {"atoms": "S–O", "angstrom": 2.87}, "hydrogens_on_no_anion": 0, "oxygens_with_two_or_more_hydrogens": 0, "quench_ps": 13.8, "structure_from_learned_potential": {"lattice_angstrom": [[11.0, 0.0, 0.0], [-5.5, 9.526, 0.0], [0.0, 0.0, 24.78]], "sites_fractional": [["Mo", 0.1567, 0.6462, 0.0497], ["S", 0.8223, 0.3123, 0.9869], ["S", 0.8258, 0.3131, 0.113], ["Mo", 0.324, 0.9794, 0.0499], ["S", 0.9896, 0.6438, 0.987], ["S", 0.9909, 0.6469, 0.1127], ["Mo", 0.1603, 0.1467, 0.0487], ["S", 0.8244, 0.812, 0.9856], ["S", 0.8237, 0.8107, 0.1114], ["Mo", 0.3241, 0.4789, 0.0491], ["S", 0.9906, 0.1459, 0.9862], ["S", 0.9916, 0.147, 0.1091], ["Mo", 0.4877, 0.8104, 0.0504], ["S", 0.1577, 0.4808, 0.9862], ["S", 0.1576, 0.4793, 0.1122], ["Mo", 0.4913, 0.3126, 0.0492], ["S", 0.1584, 0.979, 0.9862], ["S", 0.1565, 0.9796, 0.1121], ["Mo", 0.6571, 0.6456, 0.0485], ["S", 0.3259, 0.3134, 0.986], ["S", 0.3253, 0.313, 0.1117], ["Mo", 0.824, 0.9764, 0.0492], ["S", 0.4898, 0.6469, 0.9864], ["S", 0.4901, 0.6446, 0.1121], ["Mo", 0.657, 0.1469, 0.0506], ["S", 0.3242, 0.8143, 0.9877], ["S", 0.3222, 0.8127, 0.1128], ["Mo", 0.8247, 0.4797, 0.05], ["S", 0.4912, 0.1451, 0.9871], ["S", 0.4894, 0.1463, 0.113], ["Mo", 0.9905, 0.8113, 0.049], ["S", 0.6584, 0.4788, 0.9866], ["S", 0.6571, 0.4804, 0.1118], ["Mo", 0.991, 0.315, 0.0485], ["S", 0.6562, 0.9782, 0.99], ["S", 0.6578, 0.9776, 0.1119], ["O", 0.097, 0.0168, 0.746], ["O", 0.2771, 0.1332, 0.4111], ["O", 0.0514, 0.7527, 0.8702], ["O", 0.8531, 0.6502, 0.4372], ["O", 0.365, 0.4889, 0.5263], ["Y", 0.0293, 0.6413, 0.401], ["Y", 0.781, 0.5598, 0.2803], ["Y", 0.4754, 0.1486, 0.2751], ["Al", 0.9395, 0.3727, 0.313], ["Y", 0.9407, 0.6046, 0.8028], ["Y", 0.4042, 0.7825, 0.3674], ["O", 0.268, 0.8391, 0.5463], ["Y", 0.2309, 0.6476, 0.6259], ["Al", 0.8741, 0.1632, 0.6664], ["O", 0.7506, 0.3048, 0.5513], ["O", 0.5547, 0.5994, 0.6176], ["Y", 0.8888, 0.8718, 0.7156], ["O", 0.9252, 0.3146, 0.6262], ["O", 0.0223, 0.1518, 0.3026], ["O", 0.7642, 0.7795, 0.496], ["O", 0.0164, 0.132, 0.8157], ["Y", 0.7157, 0.2694, 0.4035], ["O", 0.5757, 0.4372, 0.5386], ["Al", 0.0134, 0.4275, 0.7278], ["Y", 0.8078, 0.1084, 0.8088], ["Y", 0.6445, 0.5993, 0.7953], ["Y", 0.6288, 0.6086, 0.4264], ["Y", 0.133, 0.0659, 0.2548], ["Al", 0.9123, 0.6219, 0.6773], ["O", 0.0703, 0.703, 0.6319], ["O", 0.0235, 0.394, 0.2527], ["O", 0.2358, 0.3202, 0.7356], ["O", 0.6527, 0.8678, 0.3217], ["Y", 0.5606, 0.8908, 0.7201], ["O", 0.8102, 0.527, 0.6183], ["O", 0.0727, 0.3792, 0.3568], ["Al", 0.5952, 0.2906, 0.528], ["O", 0.9238, 0.9738, 0.2127], ["O", 0.9367, 0.4198, 0.4462], ["Al", 0.1435, 0.8204, 0.2883], ["O", 0.1644, 0.2598, 0.2135], ["O", 0.1951, 0.7398, 0.3364], ["Y", 0.6165, 0.2814, 0.7364], ["O", 0.4168, 0.8917, 0.4437], ["O", 0.4559, 0.1426, 0.5627], ["O", 0.3085, 0.7098, 0.8631], ["O", 0.9835, 0.7081, 0.2577], ["O", 0.2706, 0.9702, 0.2499], ["Al", 0.0745, 0.171, 0.7449], ["O", 0.4494, 0.556, 0.8373], ["O", 0.7573, 0.9371, 0.759], ["O", 0.0932, 0.927, 0.3288], ["Y", 0.4253, 0.9361, 0.8367], ["Y", 0.2943, 0.5845, 0.7815], ["O", 0.9325, 0.2409, 0.7333], ["Al", 0.3142, 0.1453, 0.5942], ["O", 0.06, 0.4902, 0.7947], ["O", 0.8592, 0.7696, 0.8089], ["Al", 0.1285, 0.8334, 0.5822], ["O", 0.8804, 0.0959, 0.5403], ["O", 0.217, 0.1405, 0.5364], ["O", 0.9967, 0.8279, 0.5391], ["Al", 0.6637, 0.0244, 0.3043], ["O", 0.8582, 0.8317, 0.6278], ["O", 0.9695, 0.9701, 0.4259], ["O", 0.5577, 0.2744, 0.3492], ["Al", 0.5844, 0.5888, 0.6853], ["O", 0.5514, 0.2237, 0.4634], ["O", 0.7578, 0.6421, 0.7056], ["Y", 0.2246, 0.392, 0.2856], ["O", 0.5188, 0.6684, 0.7292], ["O", 0.6446, 0.0072, 0.872], ["Y", 0.9405, 0.1849, 0.2197], ["O", 0.3921, 0.8696, 0.6588], ["Y", 0.9422, 0.1328, 0.3836], ["O", 0.5213, 0.4282, 0.7197], ["Al", 0.5899, 0.6927, 0.3014], ["O", 0.5358, 0.863, 0.5467], ["O", 0.6018, 0.0868, 0.7736], ["O", 0.9975, 0.1047, 0.6703], ["O", 0.708, 0.0195, 0.6551], ["O", 0.5022, 0.9995, 0.3236], ["O", 0.1507, 0.5312, 0.5508], ["O", 0.6863, 0.0669, 0.2335], ["O", 0.0883, 0.2882, 0.4555], ["O", 0.3603, 0.8079, 0.7654], ["O", 0.1778, 0.5307, 0.6981], ["O", 0.3264, 0.2474, 0.3028], ["Al", 0.4489, 0.4544, 0.5779], ["O", 0.6606, 0.67, 0.2392], ["Y", 0.3494, 0.6954, 0.5002], ["Y", 0.5439, 0.017, 0.6038], ["O", 0.2171, 0.6077, 0.4266], ["O", 0.1873, 0.9877, 0.6236], ["Y", 0.9961, 0.0219, 0.5856], ["O", 0.4062, 0.6073, 0.3067], ["O", 0.8759, 0.4597, 0.7104], ["O", 0.8719, 0.4713, 0.3415], ["O", 0.6437, 0.2304, 0.6553], ["Y", 0.3417, 0.0073, 0.4792], ["O", 0.4297, 0.412, 0.4094], ["O", 0.2727, 0.9885, 0.8135], ["Y", 0.9596, 0.3251, 0.5321], ["O", 0.6752, 0.6244, 0.3404], ["Y", 0.0664, 0.9558, 0.8331], ["Al", 0.4053, 0.2742, 0.3678], ["Al", 0.1199, 0.9783, 0.3945], ["O", 0.0229, 0.7442, 0.7296], ["O", 0.3872, 0.1547, 0.7079], ["Y", 0.2838, 0.3039, 0.4751], ["Y", 0.7632, 0.6661, 0.5714], ["O", 0.1195, 0.8569, 0.4411], ["O", 0.357, 0.3092, 0.6248], ["Al", 0.9379, 0.818, 0.4694], ["Al", 0.3556, 0.2939, 0.7], ["Al", 0.789, 0.3584, 0.6222], ["O", 0.7601, 0.1041, 0.4271], ["Y", 0.6904, 0.9313, 0.4848], ["O", 0.7146, 0.4509, 0.8047], ["O", 0.5301, 0.7328, 0.4357], ["Al", 0.0954, 0.4323, 0.4239], ["O", 0.8005, 0.1948, 0.3249], ["Y", 0.2461, 0.9304, 0.7214], ["O", 0.6595, 0.3464, 0.2373], ["H", 0.6353, 0.9925, 0.2079], ["H", 0.8524, 0.8802, 0.2232], ["H", 0.6861, 0.3423, 0.2006], ["H", 0.6202, 0.6625, 0.2042], ["H", 0.4338, 0.5588, 0.8753], ["H", 0.2953, 0.6671, 0.898], ["H", 0.6561, 0.9731, 0.9064], ["H", 0.1347, 0.75, 0.8807]]}, "structure_after_r2scan": {"lattice_angstrom": [[11.0, 0.0, 0.0], [-5.5, 9.526, 0.0], [0.0, 0.0, 24.78]], "sites_fractional": [["Mo", 0.1461, 0.6183, 0.0521], ["S", 0.8121, 0.2846, 0.9884], ["S", 0.8147, 0.2857, 0.1147], ["Mo", 0.3135, 0.9523, 0.0528], ["S", 0.9805, 0.6184, 0.9886], ["S", 0.9796, 0.6184, 0.1153], ["Mo", 0.1484, 0.1197, 0.0517], ["S", 0.815, 0.7853, 0.9878], ["S", 0.8135, 0.7842, 0.1143], ["Mo", 0.313, 0.4503, 0.0515], ["S", 0.9809, 0.1184, 0.9879], ["S", 0.9804, 0.1203, 0.1127], ["Mo", 0.4779, 0.7832, 0.0527], ["S", 0.1477, 0.4533, 0.9881], ["S", 0.147, 0.4511, 0.1146], ["Mo", 0.4805, 0.2854, 0.0509], ["S", 0.1479, 0.9523, 0.989], ["S", 0.1458, 0.9523, 0.1153], ["Mo", 0.6474, 0.6189, 0.0507], ["S", 0.3138, 0.2849, 0.988], ["S", 0.3151, 0.2853, 0.1148], ["Mo", 0.8144, 0.9507, 0.0514], ["S", 0.4789, 0.6185, 0.9886], ["S", 0.4799, 0.6164, 0.1146], ["Mo", 0.6468, 0.1182, 0.0522], ["S", 0.3128, 0.7862, 0.99], ["S", 0.312, 0.7845, 0.116], ["Mo", 0.8142, 0.4526, 0.0515], ["S", 0.4801, 0.1168, 0.9888], ["S", 0.4809, 0.1201, 0.1154], ["Mo", 0.9803, 0.7848, 0.0516], ["S", 0.6477, 0.4522, 0.9878], ["S", 0.6468, 0.4533, 0.1138], ["Mo", 0.9808, 0.2865, 0.0505], ["S", 0.6452, 0.949, 0.9909], ["S", 0.6471, 0.9498, 0.1146], ["O", 0.1003, 0.0263, 0.744], ["O", 0.2786, 0.1405, 0.41], ["O", 0.0585, 0.7621, 0.8702], ["O", 0.8546, 0.6554, 0.4372], ["O", 0.3708, 0.4993, 0.525], ["Y", 0.0318, 0.6479, 0.4011], ["Y", 0.7803, 0.5632, 0.2813], ["Y", 0.4761, 0.1539, 0.275], ["Al", 0.9444, 0.3818, 0.3123], ["Y", 0.9411, 0.613, 0.8022], ["Y", 0.4053, 0.7877, 0.3675], ["O", 0.2699, 0.8466, 0.5458], ["Y", 0.2329, 0.6547, 0.6256], ["Al", 0.8779, 0.1749, 0.6657], ["O", 0.7545, 0.3153, 0.549], ["O", 0.5587, 0.6079, 0.6177], ["Y", 0.8902, 0.8809, 0.7149], ["O", 0.9287, 0.3249, 0.6246], ["O", 0.0257, 0.1555, 0.3031], ["O", 0.7665, 0.786, 0.4957], ["O", 0.0192, 0.1394, 0.8146], ["Y", 0.7171, 0.2776, 0.4027], ["O", 0.579, 0.4462, 0.5378], ["Al", 0.0185, 0.4384, 0.7292], ["Y", 0.8131, 0.1204, 0.8083], ["Y", 0.6452, 0.6077, 0.7955], ["Y", 0.6303, 0.6155, 0.4271], ["Y", 0.1327, 0.0672, 0.2553], ["Al", 0.916, 0.6312, 0.678], ["O", 0.0749, 0.7136, 0.6329], ["O", 0.0254, 0.398, 0.2515], ["O", 0.2387, 0.3291, 0.7341], ["O", 0.6508, 0.8725, 0.3195], ["Y", 0.565, 0.9011, 0.7187], ["O", 0.8149, 0.5359, 0.6189], ["O", 0.0776, 0.387, 0.3553], ["Al", 0.5972, 0.2991, 0.5268], ["O", 0.9207, 0.971, 0.2132], ["O", 0.941, 0.4258, 0.4443], ["Al", 0.1442, 0.8229, 0.2875], ["O", 0.1592, 0.2578, 0.2118], ["O", 0.1954, 0.7413, 0.3351], ["Y", 0.6213, 0.2929, 0.7351], ["O", 0.4138, 0.8971, 0.4423], ["O", 0.4596, 0.1514, 0.5619], ["O", 0.3262, 0.7308, 0.8626], ["O", 0.9823, 0.7135, 0.257], ["O", 0.2713, 0.9732, 0.2486], ["Al", 0.0776, 0.1803, 0.7435], ["O", 0.4438, 0.553, 0.8362], ["O", 0.7596, 0.9467, 0.7596], ["O", 0.0963, 0.93, 0.3288], ["Y", 0.4346, 0.9548, 0.8329], ["Y", 0.2997, 0.5984, 0.7811], ["O", 0.937, 0.2516, 0.7328], ["Al", 0.3172, 0.1536, 0.5932], ["O", 0.0667, 0.5021, 0.7959], ["O", 0.86, 0.7762, 0.8095], ["Al", 0.1313, 0.8413, 0.582], ["O", 0.8856, 0.1055, 0.5381], ["O", 0.2198, 0.1467, 0.5351], ["O", 0.9993, 0.8352, 0.539], ["Al", 0.6632, 0.0304, 0.3046], ["O", 0.8613, 0.8401, 0.6273], ["O", 0.97, 0.9755, 0.425], ["O", 0.5608, 0.2846, 0.3477], ["Al", 0.5875, 0.5975, 0.6855], ["O", 0.5525, 0.2332, 0.462], ["O", 0.7609, 0.6508, 0.706], ["Y", 0.2272, 0.3967, 0.2846], ["O", 0.5229, 0.6786, 0.7295], ["O", 0.6523, 0.0346, 0.8741], ["Y", 0.9346, 0.182, 0.2258], ["O", 0.3956, 0.8762, 0.6567], ["Y", 0.9465, 0.1417, 0.3845], ["O", 0.5235, 0.4364, 0.7189], ["Al", 0.5905, 0.6971, 0.3012], ["O", 0.5405, 0.8757, 0.5442], ["O", 0.6078, 0.0978, 0.7719], ["O", 0.0, 0.1146, 0.6694], ["O", 0.713, 0.0294, 0.6541], ["O", 0.504, 0.0088, 0.3247], ["O", 0.1545, 0.5399, 0.5498], ["O", 0.6809, 0.0699, 0.2328], ["O", 0.0939, 0.2966, 0.4543], ["O", 0.364, 0.8211, 0.7633], ["O", 0.1815, 0.5424, 0.6987], ["O", 0.3275, 0.2522, 0.3017], ["Al", 0.4526, 0.4644, 0.5775], ["O", 0.6595, 0.6714, 0.2387], ["Y", 0.3526, 0.7053, 0.4998], ["Y", 0.5485, 0.0258, 0.6027], ["O", 0.2216, 0.6153, 0.4258], ["O", 0.1911, 0.9964, 0.6231], ["Y", 0.9983, 0.0304, 0.5851], ["O", 0.4066, 0.6091, 0.3055], ["O", 0.8819, 0.4723, 0.7131], ["O", 0.8739, 0.4771, 0.3411], ["O", 0.6492, 0.2403, 0.6541], ["Y", 0.3423, 0.0141, 0.4791], ["O", 0.4304, 0.42, 0.4079], ["O", 0.2773, 0.9997, 0.8122], ["Y", 0.9648, 0.3354, 0.5304], ["O", 0.6774, 0.6317, 0.3408], ["Y", 0.0696, 0.9632, 0.8298], ["Al", 0.4071, 0.2814, 0.3671], ["Al", 0.1216, 0.9843, 0.3942], ["O", 0.0254, 0.756, 0.7303], ["O", 0.3911, 0.1632, 0.707], ["Y", 0.2894, 0.3128, 0.475], ["Y", 0.7672, 0.674, 0.5711], ["O", 0.1207, 0.8635, 0.441], ["O", 0.3593, 0.3175, 0.6236], ["Al", 0.9398, 0.824, 0.4693], ["Al", 0.3581, 0.3015, 0.6989], ["Al", 0.7918, 0.3669, 0.6195], ["O", 0.7601, 0.1105, 0.4242], ["Y", 0.6965, 0.9402, 0.4838], ["O", 0.7154, 0.4598, 0.8046], ["O", 0.5346, 0.7431, 0.4344], ["Al", 0.1011, 0.4401, 0.4225], ["O", 0.8067, 0.2008, 0.3215], ["Y", 0.249, 0.938, 0.7186], ["O", 0.6614, 0.3501, 0.237], ["H", 0.6295, 0.9913, 0.2089], ["H", 0.8522, 0.8755, 0.2228], ["H", 0.7008, 0.3394, 0.2039], ["H", 0.6121, 0.6567, 0.2048], ["H", 0.4144, 0.5274, 0.8729], ["H", 0.3363, 0.692, 0.8959], ["H", 0.6594, 0.9926, 0.9071], ["H", 0.1432, 0.7585, 0.8777]]}, "definitions": "The barrier for holes is the channel's valence edge less the insulator's, and that for electrons is the insulator's conduction edge less the channel's. By our own rule, the glass's valence edge passes over one filled level for every 20 anions, which in oxides usually puts it 0.2 to 0.7 eV under the highest, and with nitrogen can put it further. Its conduction edge passes over up to as many empty levels that are spread over fewer than ten atoms.", "run_times": ["r²SCAN and HSE06 on the channel in our DFT code, 2 runs (3 to 12 atoms): 8 to 30 s each on 16 vCPUs (AMD EPYC, Intel Xeon).", "melt, quench and vibrations of the glass with PET-MAD, 6 runs (105 atoms): 1,989 to 2,184 s each on 4 vCPUs (AMD EPYC).", "r²SCAN relaxation of the glass in our DFT code, 6 runs (105 atoms): 94 to 702 s each on 16 vCPUs (AMD EPYC, Intel Xeon).", "levels of the glass in our DFT code, once with HSE06 and twice with dielectric-dependent PBE0, 6 runs (105 atoms): 182 to 399 s each on 16 vCPUs (AMD EPYC, Intel Xeon).", "melt and quench of the film with PET-MAD, 16 runs (132 atoms): 897 to 2,936 s each on 4 vCPUs (AMD EPYC, Intel Xeon).", "relaxation of the sheet on the film with PET-MAD and D3, 16 runs (168 atoms): 402 to 1,343 s each on 4 vCPUs (AMD EPYC).", "r²SCAN+rVV10 relaxation of the stack in our DFT code, 16 runs (168 atoms): 68 to 180 s each on 16 vCPUs (AMD EPYC, Intel Xeon)."]}